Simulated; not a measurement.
{"formula": "Rb3CaCe2Se6", "space_group": "C2/m", "property": "magnetic ground state among collinear orders", "method": {"name": "r²SCAN+rVV10", "program": "dft", "known_error": "On compounds of Ce, Yb and the actinides in our tests, it told rightly whether a magnet has a net moment or is an antiferromagnet in 29 of 41, and gave moments to 30 of 43 that have no magnetic order. Its competing phases and elements may have used any of our builds. Put on one zero, their energies agreed within 0.13 meV per atom in nine of ten, but about one magnetic run in fifty ended in another state."}, "notes": ["The moments are spins alone, and a site's is that within a sphere whose radius is about 0.4 of its atom's shortest bond.", "r²SCAN leaves the 4f electron of trivalent Ce at the Fermi level, which can make an insulator a metal. A partly filled 4f shell has several states in r²SCAN, and a calculation can end in one that is up to 0.1 eV per atom above the lowest.", "r²SCAN+rVV10 can give a metal moments that are too large, or that the real one lacks, and can choose the wrong order.", "The moment on Ce is the spin alone, without the orbital moment, which opposes the spin and is usually larger."], "caution": "Some of these results are doubtful; see the notes after them.", "values": {"magnetic_order": "antiferromagnetic", "kind_of_order_is_decided_in_this_method": false, "net_moment_μB_per_formula_unit": 0.0, "site_moments_μB": {"Ce": [0.59, -0.59]}, "list_of_orders": [{"order": "the ground state's order (spins opposed in none of the Ce–Ce pairs at 4.31 Å, all at 4.33 Å and none at 8.24 Å)", "energy_meV_per_magnetic_atom": -57}, {"order": "spins opposed in half of the Ce–Ce pairs at 4.31 Å, none at 4.33 Å and half at 8.24 Å", "energy_meV_per_magnetic_atom": -57}, {"order": "spins opposed in half of the Ce–Ce pairs at 4.31 Å, all at 4.33 Å and half at 8.24 Å", "energy_meV_per_magnetic_atom": -56}, {"order": "spins opposed in all of the Ce–Ce pairs at 4.31 Å, none at 4.33 Å and all at 8.24 Å", "energy_meV_per_magnetic_atom": -56}, {"order": "parallel spins", "energy_meV_per_magnetic_atom": 0}]}, "structure": {"cell": {"a": 7.48, "b": 12.963, "c": 8.244, "beta": 107.63}, "sites": [["Rb", "2a", 0, 0, 0], ["Rb", "4g", 0, 0.3367, 0], ["Ca", "2d", 0, 0.5, 0.5], ["Ce", "4h", 0, 0.167, 0.5], ["Se", "4i", 0.2258, 0, 0.6987], ["Se", "8j", 0.2371, 0.3293, 0.7]], "relaxed_in": "r²SCAN+rVV10", "starting_structure": "a calculated one from the Alexandria database"}, "ground_state": {"method": "r²SCAN+rVV10", "program": "dft", "energy_above_hull_meV_per_atom": 0}, "notes_on_the_results": {"notes": ["By their coarse meshes of k-points, the list's energies can be several meV off.", "The magnetic order is undecided, since the states that were compared may fill their orbitals differently. The values are for the one that ends lowest. Spins are parallel out to 4.31 Å, and opposed in all of the Ce–Ce pairs at 4.33 Å. The spins form (010) layers 2.1 to 4.3 Å apart, two up and two down.", "This is the lowest state found from 12 collinear starts. The list's distances and energies, per Ce, are from rougher runs with fewer k-points, on the structure relaxed from parallel spins. With the full k-points, and relaxed only where that promised a gain, this state lies 57 meV per Ce below parallel spins. Relaxing this order promised next to no gain, so its structure is the one to which the parallel start relaxed. The list leaves out further states, from −56 up.", "In our runs on such 4f spins, the parallel order and the best opposed one mostly lie within a few meV, so a difference this large probably comes from another filling of the 4f orbitals. So the order is in doubt.", "The ground state's Fermi level lies less than 0.1 eV above a gap of about 0.9 eV, with 2 electrons between them for every 24 atoms, and less than 0.1 eV below a gap of about 0.6 eV, with 2 holes between them for every 24 atoms."]}}